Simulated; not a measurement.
{"formula": "Hf5Al3", "space_group": "P6_3/mcm", "property": "Bader charges", "method": {"name": "r²SCAN, with Bader's analysis of the density", "program": "our DFT code", "known_error": "In our tests on over 100 crystals, our DFT code's and VASP's mean charges of an element differed by 0.01 e in the median, and by about 0.3 e at most, in perchlorates, where our DFT code's match a calculation with all the electrons."}, "notes": ["Sites are numbered by element in the order of the structure's list, and are given only where an element's atoms differ by 0.05 e or more.", "A Bader charge is not an oxidation state: in a salt it's usually smaller, and in an alloy it also counts how the atoms share the space.", "Our own script averages the atoms' charges, and gives any maximum of the density on a bond between two like atoms of a non-metal or metalloid to those atoms.", "Electrons between the atoms, as in an electride, count as an atom's unless the density has a maximum there.", "The values leave out spin–orbit coupling."], "caution": "The crystal's structure or ground state is in some doubt; see the notes after the results.", "structure": {"cell": {"a": 8.088, "c": 5.683}, "sites": [["Hf", "4d", "1/3", "2/3", 0], ["Hf", "6g", 0.239, 0, 0.25], ["Al", "6g", 0.6037, 0, 0.25]], "relaxed_in": "r²SCAN", "starting_structure": "a calculated one from the Materials Project"}, "values": {"mean_charges_e": {"Hf": 0.85, "Al": -1.41}, "charges_of_unlike_sites_e": {"Hf1": 0.75, "Hf2": 0.92}, "mean_basin_volumes_Å3": {"Hf": 18.6, "Al": 22.7}}, "ground_state": {"method": "r²SCAN", "program": "our DFT code", "energy_above_hull_meV_per_atom": 49, "magnetic_order": "ferromagnetic", "kind_of_order_is_decided_in_this_method": false}, "notes_on_the_results": {"notes": ["The remaining notes are on the crystal's structure and ground state.", "Learned potentials relaxed some other structures of this formula and put them higher, and DFT didn't calculate them, so one may still be lower.", "The magnetic order is undecided, since the lowest states are too close to rank with confidence. DFT often gives a metal weak moments that the real one lacks, so this one's may not be real."]}, "run_times": {"this_property": ["Our DFT code, r²SCAN single point with Bader charges (16 atoms, 324 k-points, spin-polarised): 46 s on 16 vCPUs (AMD EPYC)."]}}